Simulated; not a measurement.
{"formula": "V3B2", "space_group": "P4/mbm", "property": "Bader charges", "method": {"name": "r²SCAN, with Bader's analysis of the density", "program": "our DFT code", "known_error": "In our tests on over 100 crystals, our DFT code's and VASP's mean charges of an element differed by 0.01 e in the median, and by about 0.3 e at most, in perchlorates, where our DFT code's match a calculation with all the electrons."}, "notes": ["Sites are numbered by element in the order of the structure's list, and are given only where an element's atoms differ by 0.05 e or more.", "A Bader charge is not an oxidation state: in a salt it's usually smaller, and in an alloy it also counts how the atoms share the space.", "Our own script averages the atoms' charges, and gives any maximum of the density on a bond between two like atoms of a non-metal or metalloid to those atoms.", "Electrons between the atoms, as in an electride, count as an atom's unless the density has a maximum there."], "values": {"mean_charges_e": {"V": 0.88, "B": -1.32}, "charges_of_unlike_sites_e": {"V1": 0.68, "V2": 0.99}, "mean_basin_volumes_Å3": {"V": 9.5, "B": 10.1}}, "structure": {"cell": {"a": 5.701, "c": 3.007}, "sites": [["V", "2a", 0, 0, 0], ["V", "4h", 0.1783, 0.6783, 0.5], ["B", "4g", 0.3892, 0.8892, 0]], "relaxed_in": "r²SCAN", "starting_structure": "a measured one from the Crystallography Open Database"}, "ground_state": {"method": "r²SCAN", "program": "our DFT code", "energy_above_hull_meV_per_atom": 0, "magnetic_order": "none"}, "run_times": {"this_property": ["Our DFT code, r²SCAN single point with Bader charges (10 atoms, 882 k-points): 29 s on 4 vCPUs (Intel Xeon)."]}}